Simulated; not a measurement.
{"formula": "BaCe2FeS5", "space_group": "I4/mcm", "property": "surface energy and band edges", "of": {"face": "(0 0 1)", "terminations": ["half a plane of S, with Ce2S at 1.81 Å beneath it as cut", "half a plane of S, with BaFe at 1.58 Å beneath it as cut"]}, "method": {"name": "r²SCAN on a slab", "program": "dft", "known_error": "We haven't tested such a face's values against measurement."}, "notes": ["The slab was started in the crystal's magnetic order, and no other was tried at the face.", "Its f electrons can settle in other orbitals than the crystal's, which isn't checked directly. In our tests that moved a metal's surface energy by about 0.1 J/m², and made an oxide's far too high.", "The moments are sizes, for each element's outermost atoms, however deep those lie. Each is within a sphere whose radius is about 0.4 of its atom's shortest bond, so a change in that bond at the face changes the value by that alone.", "The cut leaves half of one plane on each side, and a face that ends in a whole plane can have very different values.", "The cut breaks 9.6 Ba–S (3.38 to 3.41 Å), 9.6 Ce–S (2.79 to 3.06 Å) and 3.2 Fe–S (2.31 Å) bonds per nm², for the two new faces together.", "The slab's two sides differ, so its energy and stress are their means, and any pair of numbers is in the order of the terminations.", "The slab's atoms weren't shaken in DFT, so any distortion that orders the orbitals at the face may have been missed. In our tests with a U on six faces whose ions have a choice of orbitals, shaking lowered two surface energies, by 12 and 23%.", "The slab is bare and stoichiometric. A learned potential (PET-OMat) chose its cut and starting positions, from which r²SCAN relaxed it, with its middle held. A reconstruction may have been missed.", "The remaining notes are on the crystal's structure and ground state.", "r²SCAN leaves the 4f electron of trivalent Ce at the Fermi level, which can make an insulator a metal. A partly filled 4f shell has several states in r²SCAN, and a calculation can end in one that is up to 0.1 eV per atom above the lowest.", "Beside the open 4f shell of trivalent Ce, Eu or Yb, the gap in r²SCAN usually opens at the 4f levels, and was 4 to 8 times too narrow in our tests on five oxides.", "r²SCAN can choose the wrong magnetic order, or give one to a crystal that really has none."], "caution": "Some of these results are doubtful; see the notes after them.", "values": {"mean_surface_energy_J_per_m2": 0.72, "ionisation_energy_eV": null, "electron_affinity_eV": null, "mean_tensile_surface_stress_averaged_over_directions_N_per_m": -0.2, "outer_atoms_move_out_from_slab_middle_A": [{"S": -0.16}, {"S": -0.15}], "moment_within_spheres_of_topmost_atoms_μB": [{"Ce": 1.0, "Fe": 3.16}, {"Ce": 0.96, "Fe": 3.03}], "their_moment_within_spheres_in_the_crystal_μB": [{"Ce": 1.0, "Fe": 3.2}, {"Ce": 1.0, "Fe": 3.2}]}, "structure": {"cell": {"a": 7.925, "c": 13.558}, "sites": [["Ba", "4a", 0, 0, 0.25], ["Ce", "8h", 0.1622, 0.6622, 0], ["Fe", "4b", 0, 0.5, 0.25], ["S", "4c", 0, 0, 0], ["S", "16l", 0.149, 0.649, 0.3638]], "relaxed_in": "r²SCAN", "starting_structure": "a calculated one from the Materials Project", "slab": {"atoms": 54, "thickness_A": 20.3, "surface_cell": {"a": 7.93, "b": 7.93, "gamma": 90.0}}}, "ground_state": {"method": "r²SCAN", "program": "dft", "energy_above_hull_meV_per_atom": 6, "magnetic_order": "ferromagnetic", "kind_of_order_is_decided_in_this_method": false}, "notes_on_the_results": {"notes": ["Those differ slightly, which adds to the error of any difference between the runs, and can by itself fail a check.", "Once relaxed, the slab seems to have an electric field inside, which tilts its levels from one face to the other. So its levels are unreliable, and aren't given as values.", "Relaxing moves S atoms by up to 1.0 Å, so the values are of a face that has rearranged, and may no longer end as it was cut.", "Another cut of this face gives 0.85 J/m², as the mean of its two sides.", "The remaining notes are on the crystal's structure and ground state.", "The magnetic order is undecided, since an order that lay near or below parallel spins in rougher runs has no final run on this structure.", "A distortion to a lower symmetry shifts atoms by up to 0.05 Å, which is averaged out in the structure that is given."]}, "run_times": {"this_property": ["The learned potential PET-OMat, first guess at the structure, which DFT may not use (18 atoms): 7 s on 4 vCPUs (AMD EPYC).", "The learned potential PET-OMat, screening and relaxations of candidate slabs, 4 runs (at most 96 atoms): from 58 s (1 face) to 5.2 min (12 faces) on 16 vCPUs (AMD EPYC), summing to 9.1 min.", "r²SCAN single point, 27 runs (spin-polarised): from 60 s (18 atoms, 104 k-points) to 36 min (72 atoms, 28 k-points, cell with vacuum) on 16 vCPUs, summing to 4.7 h.", "r²SCAN single point, 11 runs (spin-polarised): from 18 min (36 atoms, 280 k-points) to 55 min (108 atoms, 28 k-points, cell with vacuum) on 32 vCPUs (Intel Xeon), summing to 6.6 h.", "r²SCAN relaxation in a fixed cell, 12 runs (spin-polarised, cell with vacuum): from 2.9 min (54 atoms, 9 k-points, 6 steps) to 30 min (54 atoms, 25 k-points, 5 steps) on 16 vCPUs, summing to 1.9 h.", "r²SCAN relaxation in a fixed cell, 6 runs (15 k-points, spin-polarised, cell with vacuum): from 15 min (72 atoms, 5 steps) to 64 min (108 atoms, 8 steps) on 32 vCPUs (Intel Xeon), summing to 3.5 h.", "HSE06 single point with band energies, 2 runs (18 atoms, 16 k-points, bands at 6 k-points, spin-polarised): 37 to 61 min each on 16 vCPUs (AMD EPYC).", "PBEsol+U single point, with its SCF unconverged (18 atoms, 8 k-points, spin-polarised): 3.6 min on 16 vCPUs (AMD EPYC).", "PBEsol+U single point, with its SCF unconverged (18 atoms, 8 k-points, spin-polarised): 9.1 min on 4 vCPUs (AMD EPYC).", "PBEsol+U single point, 2 runs (18 atoms, 8 k-points, spin-polarised): 3.9 to 12 min each on 4 vCPUs (AMD EPYC).", "PBEsol+U search for the lowest filling of the orbitals (18 atoms, 8 k-points, spin-polarised, light settings): 14 min on 4 vCPUs (AMD EPYC).", "r²SCAN single point with band energies (18 atoms, 16 k-points, bands at 1 k-point, spin-polarised): 11 min on 4 vCPUs (Intel Xeon).", "r²SCAN single point with band energies (18 atoms, 48 k-points, bands at 1 k-point, spin-polarised): 5.2 min on 16 vCPUs (Intel Xeon).", "HSE06 single point, with its SCF unconverged, 8 runs (72 atoms, 6 k-points, spin-polarised, cell with vacuum): 56 to 90 min each on 32 vCPUs (Intel Xeon), summing to 10 h.", "HSE06 single point, with its SCF unconverged, 4 runs (36 atoms, 9 k-points, spin-polarised, cell with vacuum): 9.0 to 20 min each on 16 vCPUs, summing to 61 min.", "r²SCAN single point with band energies, 2 runs (108 atoms, 28 k-points, bands at 17 k-points, spin-polarised, cell with vacuum): 36 to 41 min each on 32 vCPUs (Intel Xeon).", "r²SCAN single point with band energies (54 atoms, 49 k-points, bands at 20 k-points, spin-polarised, cell with vacuum): 14 min on 16 vCPUs (AMD EPYC).", "r²SCAN single point (18 atoms, 80 k-points, spin-polarised): 4.3 min on 16 vCPUs (AMD EPYC).", "r²SCAN single point (18 atoms, 490 k-points, spin-polarised): 36 min on 32 vCPUs (Intel Xeon).", "r²SCAN single point, with its SCF unconverged (18 atoms, 490 k-points, spin-polarised): 19 min on 16 vCPUs (AMD EPYC).", "Together these used 872 vCPU-hours.", "These runs were for 7 cuts of its faces together."]}}